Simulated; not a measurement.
{"formula": "Hf2CuSb3", "space_group": "P-4m2", "property": "orbital make-up of the electronic states", "method": {"name": "r²SCAN, with Löwdin's projections of the states", "program": "our DFT code", "known_error": "In our tests on 61 crystals, our DFT code and VASP agreed within 0.05 eV on a centre and 1 point on a share nine times in ten, but another choice of orbitals often changes a share by 10 to 60% of itself, and typically moves a centre by 0.1 eV, or by 0.3 for an early metal's d and 0.7 for a metal's p."}, "notes": ["Our DFT code projects the states on free atoms' orbitals, made orthogonal by Löwdin's method, and our own script averages over energy, so counts and shares are approximate.", "A shell's centre is the mean energy of the middle 80% of its filled states, over all its element's atoms, and its marks are the means around their 10% and 90% points. Its count includes its share of the bonds, so a formally empty shell has one too.", "Energies are from the Fermi level, and states are counted down to −12 eV, or −17 for Hf 5d, Sb 5s and Sb 5p. A shell may have gaps between its marks, so its centre is a mean and needn't be a level. Weight in a distant band can pull a mark far out, and the centre too.", "Densities of states are of both spins, and are converged to about 5%, except beside narrow peaks and in dips. Those at the Fermi level are averaged over about 0.1 eV, so beside a steep edge they take in its tail.", "The rest of the states lies in shells that aren't named, such as most elements' outer s, or in no orbital, as between the atoms. Most metals' empty p shells aren't projected on, so their neighbours' counts and shares take in part of that weight.", "These states are calculated without spin–orbit coupling, which would split Hf 5d and Sb 5p."], "values": {"filled_shells": {"Hf 5d": {"electrons_per_atom": 3.2, "centre_eV": -2.39, "lower_mark_eV": null, "upper_mark_eV": -0.4}, "Cu 3d": {"electrons_per_atom": 9.7, "centre_eV": -3.06, "lower_mark_eV": -3.9, "upper_mark_eV": -2.1}, "Sb 5s": {"electrons_per_atom": 1.6, "centre_eV": -9.51, "lower_mark_eV": -11.0, "upper_mark_eV": -5.7}, "Sb 5p": {"electrons_per_atom": 3.6, "centre_eV": -2.96, "lower_mark_eV": -5.7, "upper_mark_eV": -0.9}}, "states_at_the_fermi_level_per_eV_per_atom": 0.49, "mean_states_per_eV_per_atom_in_ranges_from_the_fermi_level": {"−1.5 to 0 eV": 0.63, "−0.3 to 0 eV": 0.43, "0 to 0.3 eV": 0.52, "0 to 1.5 eV": 0.41}, "shares_at_the_fermi_level_percent": {"Hf 5d": 57, "Sb 5p": 25, "Cu 3d": 4, "Sb 5s": 1, "the rest": 13}, "states_at_the_fermi_level_per_eV_per_atom_of_its_element": {"Hf 5d": 0.84, "Cu 3d": 0.13, "Sb 5s": 0.009, "Sb 5p": 0.24}}, "structure": {"cell": {"a": 3.903, "c": 8.549}, "sites": [["Hf", "2g", 0, 0.5, 0.2631], ["Cu", "1a", 0, 0, 0], ["Sb", "1b", 0.5, 0.5, 0], ["Sb", "2g", 0, 0.5, 0.6237]], "relaxed_in": "r²SCAN", "starting_structure": "a measured one from the Crystallography Open Database"}, "ground_state": {"method": "r²SCAN", "program": "our DFT code", "energy_above_hull_meV_per_atom": 53, "magnetic_order": "none"}, "notes_on_the_results": {"notes": ["Part of Hf 5d lies far down, among the s bands, which pull its lower mark down to −7.3 eV, so that isn't given as a value.", "Within 1.5 eV of the Fermi level the density of states, per eV and atom and averaged over about 0.1 eV, is highest (0.97) at −1.40 eV. Within 1.5 eV of the Fermi level it is lowest (0.21) at +1.05 eV."]}, "run_times": {"this_property": ["Our DFT code, r²SCAN single point with density of states (6 atoms, 324 k-points, 2,312-point k-mesh for the density of states): 66 s on 4 vCPUs (AMD EPYC)."]}}